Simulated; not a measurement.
{"formula": "TaSe2", "space_group": "Pm", "property": "Bader charges", "method": {"name": "r²SCAN+rVV10, with Bader's analysis of the density", "program": "our DFT code", "known_error": "In our tests on over 100 crystals, our DFT code's and VASP's mean charges of an element differed by 0.01 e in the median, and by about 0.3 e at most, in perchlorates, where our DFT code's match a calculation with all the electrons."}, "notes": ["A Bader charge is not an oxidation state: in a salt it's usually smaller, and in an alloy it also counts how the atoms share the space.", "Our own script averages the atoms' charges, and gives any maximum of the density on a bond between two like atoms of a non-metal or metalloid to those atoms.", "The values leave out spin–orbit coupling.", "The remaining notes are on the crystal's structure and ground state.", "The ground state's two gaps alone don't show whether spin–orbit coupling has inverted the bands.", "The magnetic orders were compared without spin–orbit coupling, which is strong on Ta, and can change which is lowest.", "r²SCAN+rVV10 can choose the wrong magnetic order, or give one to a crystal that really has none."], "caution": "The crystal's structure or ground state is in some doubt; see the notes after the results.", "values": {"mean_charges_e": {"Ta": 1.64, "Se": -0.82}, "mean_basin_volumes_Å3": {"Ta": 13.9, "Se": 26.5}}, "structure": {"cell": {"a": 5.969, "b": 3.456, "c": 6.794, "beta": 107.12}, "sites": [["Ta", "1a", 0, 0, 0], ["Ta", "1b", 0.4974, 0.5, 0.9999], ["Se", "1a", 0.245, 0, 0.7424], ["Se", "1a", 0.4179, 0, 0.258], ["Se", "1b", 0.7457, 0.5, 0.7447], ["Se", "1b", 0.9169, 0.5, 0.2558]], "relaxed_in": "r²SCAN+rVV10", "starting_structure": "a calculated one from the Alexandria database"}, "ground_state": {"method": "r²SCAN+rVV10", "program": "our DFT code", "energy_above_hull_meV_per_atom": 0, "magnetic_order": "antiferromagnetic"}, "notes_on_the_results": {"notes": ["The remaining notes are on the crystal's structure and ground state.", "The crystal's structure is within 0.1 Å of space group R3m.", "The crystal's relaxation began in space group Fmm2 with 3 atoms in the primitive cell, and didn't keep that symmetry.", "Calculated moments can open a gap as narrow as this crystal's in one that is really a metal, as r²SCAN's do in TaSe₂, though a real gap may also be wider."]}, "run_times": {"this_property": ["Our DFT code, r²SCAN+rVV10 single point with Bader charges (12 atoms, 960 k-points, spin-polarised): 3.7 min on 16 vCPUs (AMD EPYC)."]}}